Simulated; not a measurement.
{"formula": "NbPt9In2", "space_group": "P4/mmm", "property": "orbital make-up of the electronic states", "method": {"name": "r²SCAN, with Löwdin's projections of the states", "program": "our DFT code", "known_error": "In our tests on 61 crystals, our DFT code and VASP agreed within 0.05 eV on a centre and 1 point on a share nine times in ten, but another choice of orbitals often changes a share by 10 to 60% of itself, and typically moves a centre by 0.1 eV, or by 0.3 for an early metal's d and 0.7 for a metal's p."}, "notes": ["Our DFT code projects the states on free atoms' orbitals, made orthogonal by Löwdin's method, and our own script averages over energy, so counts and shares are approximate.", "A shell's centre is the mean energy of the middle 80% of its filled states, over all its element's atoms, and its marks are the means around their 10% and 90% points. Its count includes its share of the bonds, so a formally empty shell has one too.", "Energies are from the Fermi level, and states are counted down to −12 eV, or −17 for Nb 4d, In 5s and In 5p. A shell may have gaps between its marks, so its centre is a mean and needn't be a level. Weight in a distant band can pull a mark far out, and the centre too.", "Densities of states are of both spins, and are converged to about 5%, except beside narrow peaks and in dips. Those at the Fermi level are averaged over about 0.1 eV, so beside a steep edge they take in its tail.", "The rest of the states lies in shells that aren't named, such as most elements' outer s, or in no orbital, as between the atoms. Most metals' empty p shells aren't projected on, so their neighbours' counts and shares take in part of that weight.", "These states are calculated without spin–orbit coupling, which would split In 5p and Pt 5d."], "structure": {"cell": {"a": 4.003, "c": 11.98}, "sites": [["Nb", "1a", 0, 0, 0], ["Pt", "1c", 0.5, 0.5, 0], ["Pt", "2e", 0, 0.5, 0.5], ["Pt", "2h", 0.5, 0.5, 0.3299], ["Pt", "4i", 0, 0.5, 0.1586], ["In", "2g", 0, 0, 0.3348]], "relaxed_in": "r²SCAN", "starting_structure": "a calculated one from the Alexandria database"}, "values": {"filled_shells": {"Nb 4d": {"electrons_per_atom": 4.0, "centre_eV": -4.0, "lower_mark_eV": -6.6, "upper_mark_eV": -1.1}, "Pt 5d": {"electrons_per_atom": 9.0, "centre_eV": -3.46, "lower_mark_eV": -5.9, "upper_mark_eV": -1.1}, "In 5s": {"electrons_per_atom": 1.2, "centre_eV": -6.48, "lower_mark_eV": -9.3, "upper_mark_eV": -1.0}, "In 5p": {"electrons_per_atom": 2.1, "centre_eV": -4.79, "lower_mark_eV": -7.7, "upper_mark_eV": -1.7}}, "states_at_the_fermi_level_per_eV_per_atom": 0.38, "mean_states_per_eV_per_atom_in_ranges_from_the_fermi_level": {"−1.5 to 0 eV": 0.78, "−0.3 to 0 eV": 0.57, "0 to 0.3 eV": 0.29, "0 to 1.5 eV": 0.53}, "shares_at_the_fermi_level_percent": {"Pt 5d": 88, "In 5p": 3, "Nb 4d": 3, "In 5s": 1, "the rest": 4}, "states_at_the_fermi_level_per_eV_per_atom_of_its_element": {"Nb 4d": 0.13, "Pt 5d": 0.45, "In 5s": 0.029, "In 5p": 0.074}}, "ground_state": {"method": "r²SCAN", "program": "our DFT code", "energy_above_hull_meV_per_atom": 0, "magnetic_order": "none"}, "notes_on_the_results": {"notes": ["Within 1.5 eV of the Fermi level the density of states, per eV and atom and averaged over about 0.1 eV, is highest (1.22) at the lower end of that range. Within 1.5 eV of the Fermi level it is lowest (0.14) at +0.40 eV."]}, "run_times": {"this_property": ["Our DFT code, r²SCAN single point with density of states (12 atoms, 243 k-points, 1,536-point k-mesh for the density of states): 25 s on 16 vCPUs (Intel Xeon)."]}}